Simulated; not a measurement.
{"material": "Al0.75Sc0.25N with Ca on 12.5% of the cation sites and compensating vacancies on 4.17% of the N sites, stress-free", "series": ["Wurtzites with 6 Ca on cation sites and 2 anion vacancies, in a cell of 48 formula units, stress-free: the host changes", "Al0.75Sc0.25N with 6 X on cation sites and 2 anion vacancies, in a cell of 48 formula units, stress-free: the element X changes", "Al0.75Sc0.25N with 3n Ca on cation sites and n anion vacancies, in a cell of 48 formula units, stress-free: the number n changes"], "method": "Plane-wave PAW DFT in our DFT code, with static nuclei, in a neutral periodic cell of 48 formula units, Al30Sc12Ca6N46. Structures were searched with the learned potential PET-MAD, which also proposed the steps, and relaxed on r²SCAN+rVV10's forces at the k-point (¼, ¼, ¼). Values in r²SCAN, PBEsol and LDA are each relaxed again in that functional, on its own lattice, and HSE06's are single points on the r²SCAN+rVV10 structures. Energies, gaps and charges are taken on four k-points that include Γ, after a search for lower electronic states, which also tries spin in the main method, and in the others if the gap is narrow. A gap is between the last filled and the first empty level there, a defect's included. The smooth cutoff is centred at 570 eV, or 510 eV in HSE06. The cell's size and c/a are free, and it keeps its hexagonal or cubic shape. The cations are in one fixed quasi-random arrangement. Coordinations are Hoppe's effective ones, with their weighted bond lengths. PET-MAD tried each compensating vacancy or guest anion on each site in turn, separately in each stress-free phase. The layered structure is the wurtzite's own cell, relaxed with each column's mean buckling held at zero, so it needn't be a minimum. Rock salt and zinc blende have a quasi-random arrangement of their own. Two cells' levels are lined up by the mean electrostatic potential at their N atoms. There is no vibrational, surface or interface energy.", "known_errors": ["The checks against measurements give mean differences, for r²SCAN+rVV10 unless another method is named. Our marks were set beforehand. A value's is in brackets, and changes between compositions or stresses have to be within 50% of their size, with 80% going the right way.", "The lattice constant a, against AlScN and GaScN films: 0.8% off on 13 values (mark 1%); the changes are 31% off; 9 of 9 go the right way. This met our marks.", "The ratio c/a, against AlScN, AlBN, GaScN and ZnMgO films: 0.9% off on 20 values (mark 1.5%); the changes are 33% off; 12 of 12 go the right way. This met our marks.", "The HSE06 gap, against AlScN, AlBN, AlYN and ZnMgO films: 12% off on 13 values (mark 10%); the changes are 39% off; 7 of 8 go the right way. This missed our marks.", "The dopant's share past which rock salt is lower than wurtzite, against where it first appears in films: 33% off on 4 values (mark 25%). This missed our marks. It's 49% against 35 to 40% in AlScN, 37% against 58% in ZnMgO, and 19% against 30% in AlCrN.", "Other dopants weren't checked, nor the effects of vacancies or strain.", "VASP's r²SCAN+rVV10 differs by 1% on 7 energies (of 339 meV per formula unit on average).", "In undoped crystals, on 33 energies (of 350 meV per formula unit on average), the differences from the RPA are 3% for r²SCAN+rVV10, 5% for r²SCAN, 9% for PBEsol, 6% for LDA and 4% for HSE06.", "A doped cell's stress-free phases are searched twice, the second time harder. So a lower form may remain.", "Another quasi-random arrangement of the dopants changed 36 energies between phases by 5% on average, and 27 meV per formula unit at most."], "doubts": ["Some of these results are doubtful; see the notes after them."], "energy_over_the_wurtzite_phase_meV_per_formula_unit": {"layered hexagonal (held flat)": {"r²SCAN+rVV10": 84.2, "HSE06": 85.3, "methods_agree_on_the_sign": "yes among these, but the wurtzite phase isn't kept in r²SCAN, PBEsol and LDA"}, "rock salt": {"r²SCAN+rVV10": 113.3, "HSE06": 127.1, "methods_agree_on_the_sign": "yes among these, but the wurtzite phase isn't kept in r²SCAN, PBEsol and LDA"}, "zinc blende": {"r²SCAN+rVV10": 124.4, "HSE06": 125.4, "methods_agree_on_the_sign": "yes among these, but the wurtzite phase isn't kept in r²SCAN, PBEsol and LDA"}}, "lowest_of_these": {"r²SCAN+rVV10": "wurtzite", "HSE06": "wurtzite"}, "changes": {"from": "AlN with Sc on 25% of the cation sites, stress-free", "the layered hexagonal (held flat) phase's energy over the wurtzite phase's, in meV per formula unit": {"r²SCAN+rVV10": -27.4, "HSE06": -24.4, "methods_agree_on_the_sign": "yes among these, but the wurtzite phase isn't kept in r²SCAN, PBEsol and LDA"}, "the rock salt phase's energy over the wurtzite phase's, in meV per formula unit": {"r²SCAN+rVV10": -44.4, "HSE06": -33.2, "methods_agree_on_the_sign": "yes among these, but the wurtzite phase isn't kept in r²SCAN, PBEsol and LDA"}, "the zinc blende phase's energy over the wurtzite phase's, in meV per formula unit": {"r²SCAN+rVV10": 24.6, "HSE06": 21.7, "methods_agree_on_the_sign": "yes among these, but the wurtzite phase isn't kept in r²SCAN, PBEsol and LDA"}, "the wurtzite phase's gap, in eV": {"r²SCAN+rVV10": -2.39, "HSE06": -2.58, "methods_agree_on_the_sign": "yes among these, but the wurtzite phase isn't kept in r²SCAN, PBEsol and LDA"}, "the wurtzite phase's last filled and first empty levels, in eV": {"HSE06": [0.48, -2.1]}}, "phases": {"wurtzite": {"search": "PET-MAD relaxed 327 starts, of which 193 kept this phase, and r²SCAN+rVV10 refined 12.", "r²SCAN+rVV10": {"a_A": 3.324, "c_A": 4.943, "c_over_a": 1.487, "mean_u": 0.42, "least_and_most_buckling_of_a_column_A": [-0.24, 0.61], "volume_per_cation_site_A3": 23.66, "by_element": {"Al": {"coordination": 3.8, "bond_A": 1.9, "bader_charge_e": 2.48}, "Ca": {"coordination": 3.5, "bond_A": 2.289, "bader_charge_e": 1.42}, "Sc": {"coordination": 4.0, "bond_A": 2.104, "bader_charge_e": 1.88}, "N": {"coordination": 3.5, "bond_A": 1.946, "bader_charge_e": -2.29}}}, "gap_eV": {"r²SCAN+rVV10": 1.54, "HSE06": 2.23}, "lowest_sites_found": [{"what": "anion vacancy", "bonded_sites": ["Al", "Al", "Ca", "Sc"], "nearest_dopant_A": 2.0, "nearest_vacancy_A": 3.1}, {"what": "anion vacancy", "bonded_sites": ["Al", "Al", "Ca", "Ca"], "nearest_dopant_A": 2.0, "nearest_vacancy_A": 3.1}]}, "layered hexagonal (held flat)": {"r²SCAN+rVV10": {"a_A": 3.486, "c_A": 4.324, "c_over_a": 1.24, "mean_u": 0.5, "least_and_most_buckling_of_a_column_A": [0.0, 0.0], "volume_per_cation_site_A3": 22.76, "by_element": {"Al": {"coordination": 4.3, "bond_A": 1.96, "bader_charge_e": 2.49}, "Ca": {"coordination": 4.0, "bond_A": 2.271, "bader_charge_e": 1.4}, "Sc": {"coordination": 4.7, "bond_A": 2.127, "bader_charge_e": 1.87}, "N": {"coordination": 4.2, "bond_A": 2.005, "bader_charge_e": -2.29}}}, "r²SCAN": {"a_A": 3.493, "c_A": 4.33}, "PBEsol": {"a_A": 3.49, "c_A": 4.314}, "LDA": {"a_A": 3.46, "c_A": 4.273}, "gap_eV": {"r²SCAN+rVV10": 0.2, "r²SCAN": 0.25, "PBEsol": 0.02, "LDA": 0.09, "HSE06": 0.69}, "last_filled_and_first_empty_levels'_shifts_from_the_wurtzite_phase_eV": {"HSE06": [0.8, -0.73]}}, "rock salt": {"search": "PET-MAD relaxed 171 starts, of which 171 kept this phase, and r²SCAN+rVV10 refined 14.", "r²SCAN+rVV10": {"a_A": 4.284, "volume_per_cation_site_A3": 19.66, "by_element": {"Al": {"coordination": 5.4, "bond_A": 2.051, "bader_charge_e": 2.51}, "Sc": {"coordination": 5.5, "bond_A": 2.174, "bader_charge_e": 1.88}, "Ca": {"coordination": 5.1, "bond_A": 2.3, "bader_charge_e": 1.37}, "N": {"coordination": 5.3, "bond_A": 2.09, "bader_charge_e": -2.3}}}, "r²SCAN": {"a_A": 4.293}, "PBEsol": {"a_A": 4.28}, "LDA": {"a_A": 4.242}, "gap_eV": {"r²SCAN+rVV10": 1.38, "r²SCAN": 1.46, "PBEsol": 1.03, "LDA": 1.01, "HSE06": 2.03}, "last_filled_and_first_empty_levels'_shifts_from_the_wurtzite_phase_eV": {"HSE06": [0.56, 0.37]}, "lowest_sites_found": [{"what": "anion vacancy", "bonded_sites": ["Al", "Al", "Ca", "Ca", "Ca", "Sc"], "nearest_dopant_A": 2.1, "nearest_vacancy_A": 3.0}, {"what": "anion vacancy", "bonded_sites": ["Al", "Al", "Al", "Ca", "Ca", "Sc"], "nearest_dopant_A": 2.1, "nearest_vacancy_A": 3.0}]}, "zinc blende": {"search": "PET-MAD relaxed 171 starts, of which 171 kept this phase, and r²SCAN+rVV10 refined 4.", "r²SCAN+rVV10": {"a_A": 4.584, "volume_per_cation_site_A3": 24.09, "by_element": {"Al": {"coordination": 3.8, "bond_A": 1.903, "bader_charge_e": 2.46}, "Sc": {"coordination": 3.9, "bond_A": 2.079, "bader_charge_e": 1.86}, "Ca": {"coordination": 3.3, "bond_A": 2.273, "bader_charge_e": 1.42}, "N": {"coordination": 3.5, "bond_A": 1.947, "bader_charge_e": -2.28}}}, "r²SCAN": {"a_A": 4.593}, "PBEsol": {"a_A": 4.586}, "LDA": {"a_A": 4.545}, "gap_eV": {"r²SCAN+rVV10": 1.88, "r²SCAN": 1.89, "PBEsol": 1.51, "LDA": 1.58, "HSE06": 2.59}, "last_filled_and_first_empty_levels'_shifts_from_the_wurtzite_phase_eV": {"HSE06": [-0.11, 0.25]}, "lowest_sites_found": [{"what": "anion vacancy", "bonded_sites": ["Al", "Al", "Al", "Ca"], "nearest_dopant_A": 2.0, "nearest_vacancy_A": 3.2}, {"what": "anion vacancy", "bonded_sites": ["Al", "Ca", "Ca", "Ca"], "nearest_dopant_A": 2.0, "nearest_vacancy_A": 3.2}]}}, "r²SCAN+rVV10_structure_of_the_wurtzite_phase": {"cell_A": [[9.973, 0.0, 0.0], [0.0, 11.516, 0.0], [0.0, 0.0, 9.887]], "fractional_positions": {"Al": "0.9975 0.9996 0.0078; 0.1564 0.2383 0.0147; 0.9909 0.1525 0.2606; 0.1779 0.4061 0.2070; 0.9846 0.9979 0.5051; 0.9934 0.1583 0.7572; 0.0038 0.4994 0.0261; 0.1560 0.9229 0.2585; 0.9744 0.5042 0.4405; 0.1627 0.7536 0.5321; 0.9871 0.6909 0.7378; 0.1580 0.9255 0.7540; 0.3372 0.1650 0.2705; 0.5131 0.3939 0.2680; 0.5116 0.2339 0.5115; 0.3450 0.4995 0.0296; 0.5001 0.7591 0.0017; 0.5067 0.9219 0.2605; 0.4979 0.7589 0.5045; 0.4993 0.9173 0.7486; 0.8410 0.2351 0.0109; 0.6623 0.1559 0.2592; 0.6713 0.0008 0.5105; 0.8294 0.2296 0.5073; 0.6728 0.1595 0.7551; 0.8278 0.7558 0.0038; 0.8251 0.9254 0.2546; 0.6727 0.4924 0.5119; 0.6703 0.6803 0.7651; 0.8355 0.9203 0.7585", "Ca": "0.1549 0.2692 0.4842; 0.1903 0.4286 0.7874; 0.0115 0.6997 0.2803; 0.8682 0.4085 0.7367; 0.6696 0.4922 0.9694; 0.8009 0.7469 0.4966", "Sc": "0.1585 0.7522 0.9745; 0.3233 0.9969 0.0121; 0.4922 0.2480 0.9909; 0.3286 0.9864 0.4836; 0.3186 0.1617 0.7351; 0.5019 0.4139 0.7230; 0.3299 0.6868 0.2353; 0.3923 0.5332 0.4641; 0.3474 0.6707 0.7463; 0.6671 0.9966 0.9905; 0.8303 0.3956 0.2277; 0.6527 0.6591 0.2292", "N": "0.9971 0.9977 0.1989; 0.1643 0.2406 0.2176; 0.9819 0.1526 0.4458; 0.9958 0.9984 0.6982; 0.1380 0.2548 0.7124; 0.9987 0.1591 0.9552; 0.1703 0.4204 0.0177; 0.0239 0.4925 0.2579; 0.1747 0.7798 0.1748; 0.0143 0.6346 0.5353; 0.1298 0.8989 0.4482; 0.1577 0.7606 0.7250; 0.9823 0.6423 0.9339; 0.1506 0.9286 0.9407; 0.3290 0.0013 0.2355; 0.4982 0.2389 0.2096; 0.3477 0.1658 0.4633; 0.5285 0.3927 0.4649; 0.3276 0.9818 0.6965; 0.5110 0.2323 0.7044; 0.3121 0.1671 0.9527; 0.4592 0.4143 0.9281; 0.3453 0.4848 0.2360; 0.4969 0.7730 0.1898; 0.3240 0.7070 0.4564; 0.5217 0.9125 0.4510; 0.3402 0.5121 0.6574; 0.5189 0.7600 0.6944; 0.3451 0.6563 0.9693; 0.4888 0.9110 0.9380; 0.6601 0.0010 0.2007; 0.8278 0.2202 0.2021; 0.6664 0.1581 0.4517; 0.8378 0.4046 0.4720; 0.6670 0.9967 0.7095; 0.8317 0.2226 0.6954; 0.6796 0.1730 0.9448; 0.8715 0.3962 0.9978; 0.6551 0.4786 0.2016; 0.8200 0.7649 0.1998; 0.6052 0.6347 0.4398; 0.8259 0.9329 0.4440; 0.6756 0.5199 0.7061; 0.8266 0.7624 0.7205; 0.6628 0.6900 0.9578; 0.8484 0.9134 0.9507"}}, "notes_on_the_results": {"doubts": ["In r²SCAN, the wurtzite phase had 2 of its 24 columns turn over. It ended with a mean buckling of 0.4 Å, 1 column flat, and its atoms 0.23 Å rms sideways from their sites.", "In PBEsol, the wurtzite phase had 2 of its 24 columns turn over. It ended with a mean buckling of 0.39 Å, 1 column flat, and its atoms 0.23 Å rms sideways from their sites.", "In LDA, the wurtzite phase had 2 of its 24 columns turn over. It ended with a mean buckling of 0.38 Å, 1 column flat, and its atoms 0.23 Å rms sideways from their sites.", "In the layered phase our DFT code warned of no_initial_moments."]}, "run_times": ["one phase's search with PET-MAD, and its r²SCAN+rVV10 relaxations in our DFT code, 6 runs (94 atoms): 379 to 3,358 s each on 8 vCPUs (AMD EPYC, Intel Xeon).", "one route's r²SCAN+rVV10 relaxations and elastic bands in our DFT code, with starts and steps from PET-MAD (94 atoms): 1,911 s on 8 vCPUs (Intel Xeon).", "r²SCAN+rVV10 single points in our DFT code, with a search for lower electronic states and Bader charges (94 atoms): 2,149 s on 8 vCPUs (Intel Xeon).", "the phases, bands and saddle relaxed again in r²SCAN, in our DFT code, with steps from PET-MAD (94 atoms): 215 s on 8 vCPUs (Intel Xeon).", "r²SCAN single points in our DFT code, with a search for lower electronic states (94 atoms): 449 s on 8 vCPUs (Intel Xeon).", "the phases, bands and saddle relaxed again in PBEsol, in our DFT code, with steps from PET-MAD (94 atoms): 150 s on 8 vCPUs (Intel Xeon).", "PBEsol single points in our DFT code, with a search for lower electronic states (94 atoms): 296 s on 8 vCPUs (Intel Xeon).", "the phases, bands and saddle relaxed again in LDA, in our DFT code, with steps from PET-MAD (94 atoms): 182 s on 8 vCPUs (Intel Xeon).", "LDA single points in our DFT code, with a search for lower electronic states (94 atoms): 454 s on 8 vCPUs (Intel Xeon).", "HSE06 single points in our DFT code, with a search for lower electronic states (94 atoms): 97 s on one H100."]}